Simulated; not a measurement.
{"stack_from_the_bottom_up": "Ru(0001) | 6 atomic planes of TiN(001) | Ru(0001)", "subject": "The electrical resistance and the adhesion of a thin crystalline layer between two conductors, as at the floor of a via in a chip's wiring.", "series": ["Conductors on both sides of 6 atomic planes of TiN(001) (what changes is the conductor, and with it the match of the lattices)", "Films of TiN(001) between two crystals of Ru(0001) (what changes is the film's thickness)"], "method": {"structure": "Plane-wave PAW r²SCAN in our DFT code, at 0 K, with a smooth cutoff centred on 510 eV and no spin–orbit coupling. The slab has 292 atoms and 100 Å², with vacuum beyond it and a dipole correction. Its crystals share one plane lattice, at which each bulk was relaxed along the normal. Each lead's outer planes keep that bulk's spacing, and the upper ones move as one block. The rest was relaxed with 8 k-points in the plane and 0.2 eV of Gaussian smearing, without spin.", "search": "The learned potentials PET-MAD-XS and PET-MAD proposed forms, in 1,260 relaxations and short anneals. Those varied each crystal's translation and twin, and the number of each lead's atoms at its face (by whole formula units), which come from or go to its bulk. The first, independent searches ended 0.12 and 0.23 J/m² over PET-MAD's lowest, and others went on from their forms, so a lower one may well exist. r²SCAN relaxed 7 forms, and the lowest that kept both leads' crystals whole is given, whose start PET-MAD had put 0.23 J/m² over its own. The faces, their terminations and orientation, and the repeat were chosen, and not searched. The interfaces were kept sharp, so mixing and reaction weren't tried.", "resistance": "Landauer transmission at zero bias between two semi-infinite perfect crystals, from plane-wave PAW DFT in our DFT code, in r²SCAN, PBEsol and LAK (the meta-GGA of Lebeda, Aschebrock and Kümmel), all on one structure. The junction's potential comes from a slab of 468 atoms, with about 15 Å or more of each crystal, k-points that span 38 Å or more, a Gaussian smearing of 0.1 eV and no search for lower electronic states. Each crystal's potential comes from a bulk run of its own. The plane waves fade out smoothly around 510 eV in r²SCAN, 480 eV in PBEsol and 570 eV in LAK. The conductance per area, G, is averaged over the electrons' energies at 300 K, with the atoms at rest, and is summed over 52 inequivalent k-points in r²SCAN, on a fixed mesh of 10×10. With G₁ and G₂ the perfect crystals' ballistic conductances, the specific resistance is 1/G − (1/G₁ + 1/G₂)/2, a formula that takes the arriving electrons' directions to be randomised. 1 fΩ m² is 10⁻¹⁵ Ω m².", "adhesion": "The work of adhesion parts two materials. A bare lead is left with a perfect, pure face, for which any atoms come from or go to its bulk, and a film stays on its other side. The stack has the same layers from both ends, so only its upper side was parted. Each half keeps the stack's plane lattice, and was shaken and relaxed by r²SCAN, with no search for reconstructions. The energies are single points with 18 k-points and 0.15 eV of smearing, extrapolated to none, each with a search for lower electronic states, which tries other magnetic orders in r²SCAN only. PBEsol and RPBE use r²SCAN's structures, scaled evenly to their own mean volume of the two leads."}, "checks_and_errors": {"resistance": "This method missed its lab check. On sharp joins of 27 pairs of elemental metals, the main method differed from the resistances measured in cold, mostly sputtered multilayers by a factor of 1.8 on average, with 16 too high, and several off by over threefold. A magnet counted by a quarter of the sum of its two spins' resistances. Without the 4 pairs that mix most in those samples the mean factor was 1.6. Where two pairs' measurements differ by over 75%, it ordered them rightly 83% of the time. Through a layer of h-BN it was many orders of magnitude under the one measurement, whose transferred sheet may not have been in clean contact. We found no usable measurement for a conducting liner, a residue or a compound's join. As a second code, SIESTA with TBtrans repeated 88 of our smaller junctions in PBEsol, on the same structures and by the same formula. Of those, 53 had a liner or residue, and 81 were drawn at random. It gave no result on 2 more. It hadn't finished 2 more. Our DFT code's whole resistance differed from SIESTA's by a median 1.9%, and by at most 17%.", "adhesion": "Works of adhesion missed our lab check, on 12 similar pairs, nearly all with Cu. Clean cells at 0 K differed from the measurements, most of which were made hot, by 99% of their size on average (10 too high).", "our_tests_of_these_stacks": "In 12 stacks, longer leads with refined k-points moved the resistance by under 4%, but by 9% through graphene. In eight, denser k-points moved the work by under 1%. Relaxing 4 Å more of each lead moved the work by up to 3%, and the resistance by up to 4% in six joins and by 5, 9 and 21% through three crystalline films. In 11 such stacks drawn at random, a search of twice the effort from another seed found a form over 0.01 J/m² lower once, by 0.08 J/m². The match matters more: Mo(001) | TiN(001) | Mo(001) had about three times the resistance and twice the adhesion with Mo[100] along TiN[110], atom for atom, as with their cube axes aligned, at 8:9 cells.", "limits": "The film has no vacancies or grain boundaries, and its atoms are at rest, so it lacks a real film's own resistivity, and its resistance needn't rise with its thickness. A real liner is often amorphous, off its formula or oxidised. A small repeat has no widely spaced misfit dislocations, and fixes the crystals' orientation and strain."}, "layers_in_r²SCAN": {"lower Ru": {"crystal": "hcp", "surface_cells": 16, "principal_strains_in_the_plane_percent": [0.1, -1.0], "strain_along_the_normal_percent": 0.3}, "TiN": {"crystal": "rock salt", "surface_cells": 11, "principal_strains_in_the_plane_percent": [2.1, -0.1], "height_from_its_lowest_atom_to_its_highest_A": 10.77, "mean_and_largest_distance_of_an_atom_from_its_crystal's_site_A": [0.04, 0.14], "least_angle_between_its_closest_rows_of_metal_atoms_and_those_of_the_crystal_below_deg": 4}, "upper Ru": {"crystal": "hcp", "surface_cells": 16, "principal_strains_in_the_plane_percent": [0.1, -1.0], "strain_along_the_normal_percent": 0.3, "least_angle_between_its_closest_rows_of_metal_atoms_and_those_of_the_crystal_below_deg": 4}, "atoms_added_to_the_lower_and_the_upper_lead's_perfect_face": [0, 0]}, "resistance": {"by_method": {"r²SCAN": {"specific_resistance_fOhm_m2": 2.03, "conductance_per_fOhm_m2": 0.3813, "perfect_crystal's_ballistic_conductance_per_fOhm_m2": 1.69, "percent_of_channels_reflected": 77.4, "change_in_the_resistance_on_every_other_k_point_percent": 1.3}, "PBEsol": {"specific_resistance_fOhm_m2": 1.91, "conductance_per_fOhm_m2": 0.3995, "perfect_crystal's_ballistic_conductance_per_fOhm_m2": 1.68, "percent_of_channels_reflected": 76.2, "change_in_the_resistance_on_every_other_k_point_percent": 1.3}, "LAK": {"specific_resistance_fOhm_m2": 2.09, "conductance_per_fOhm_m2": 0.3727, "perfect_crystal's_ballistic_conductance_per_fOhm_m2": 1.7, "percent_of_channels_reflected": 78.0, "change_in_the_resistance_on_every_other_k_point_percent": 1.6}}, "range_across_methods_as_percent_of_their_mean": 9.3, "what_it_adds_to_a_via_of_10_by_10_nm_in_r²SCAN_ohm": 20.3}, "adhesion": {"TiN | upper Ru": {"work_of_adhesion_J_m2": {"r²SCAN": 2.15, "PBEsol": 2.31, "RPBE": 1.45}, "work_functions_of_the_parted_faces_in_r²SCAN_eV": {"lower half": 2.79, "upper half": 4.97}}}, "with_copper_for_comparison": {"Cu(111) | 6 atomic planes of TiN(001) | Cu(111)": {"specific_resistance_fOhm_m2": {"r²SCAN": 2.37, "PBEsol": 2.34, "LAK": 2.36}, "work_of_adhesion_J_m2": {"r²SCAN": 1.31, "PBEsol": 1.42, "RPBE": 0.71}}}, "bonds_and_charges_in_r²SCAN": {"lower Ru | TiN": {"spacing_of_the_two_first_layers_A": 2.24, "their_ranges_of_heights_A": [0.44, 0.19], "pairs_of_the_two_materials": {"Ru-N": {"shortest_A": 2.16, "within_2.59_A": {"per_nm2": 10.0, "mean_A": 2.27}}, "Ru-Ti": {"shortest_A": 2.42, "within_3.48_A": {"per_nm2": 42.8, "mean_A": 2.92}}}, "atoms_at_the_interface": {"lower Ru": {"Ru": {"atoms": 16, "mean_bader_charge_e": -0.1}}, "TiN": {"Ti": {"atoms": 11, "mean_bader_charge_e": 1.78}, "N": {"atoms": 11, "mean_bader_charge_e": -1.68}}}}, "TiN | upper Ru": {"spacing_of_the_two_first_layers_A": 2.24, "their_ranges_of_heights_A": [0.2, 0.44], "pairs_of_the_two_materials": {"N-Ru": {"shortest_A": 2.16, "within_2.59_A": {"per_nm2": 10.0, "mean_A": 2.27}}, "Ti-Ru": {"shortest_A": 2.42, "within_3.48_A": {"per_nm2": 42.8, "mean_A": 2.92}}}, "atoms_at_the_interface": {"TiN": {"Ti": {"atoms": 11, "mean_bader_charge_e": 1.78}, "N": {"atoms": 11, "mean_bader_charge_e": -1.68}}, "upper Ru": {"Ru": {"atoms": 16, "mean_bader_charge_e": -0.1}}}}, "the leads' deeper relaxed planes": {"lower Ru": {"Ru": {"atoms": 32, "mean_bader_charge_e": 0.01}}, "upper Ru": {"Ru": {"atoms": 32, "mean_bader_charge_e": 0.01}}}, "net_bader_charge_e_per_nm2": {"lower Ru": -1.4, "TiN": 2.7, "upper Ru": -1.4}}, "structure": {"about": "The relaxed slab. Its first 32 atoms and its next 32 are perfect crystal, which the lower and the upper lead continue.", "cell_A": [[9.6549, 0.0, 0.0], [2.9465, 10.3986, 0.0], [0.0, 0.0, 46.0]], "atoms_A": [["Ru", -0.001, 0.002, 8.636], ["Ru", 2.597, 0.652, 8.636], ["Ru", 5.195, 1.302, 8.636], ["Ru", 7.793, 1.952, 8.636], ["Ru", 0.736, 2.601, 8.636], ["Ru", 3.334, 3.251, 8.636], ["Ru", 5.931, 3.901, 8.636], ["Ru", 8.529, 4.551, 8.636], ["Ru", 1.472, 5.201, 8.636], ["Ru", 4.07, 5.851, 8.636], ["Ru", 6.668, 6.501, 8.636], ["Ru", 9.266, 7.151, 8.636], ["Ru", 2.209, 7.801, 8.636], ["Ru", 4.807, 8.451, 8.636], ["Ru", 7.405, 9.101, 8.636], ["Ru", 10.002, 9.75, 8.636], ["Ru", 11.491, 9.314, 6.5], ["Ru", 4.434, 9.964, 6.5], ["Ru", 4.085, 0.215, 6.5], ["Ru", 6.683, 0.865, 6.5], ["Ru", 9.281, 1.515, 6.5], ["Ru", 2.224, 2.165, 6.5], ["Ru", 4.822, 2.815, 6.5], ["Ru", 7.42, 3.464, 6.5], ["Ru", 10.018, 4.114, 6.5], ["Ru", 2.961, 4.764, 6.5], ["Ru", 5.558, 5.414, 6.5], ["Ru", 8.156, 6.064, 6.5], ["Ru", 10.754, 6.714, 6.5], ["Ru", 3.697, 7.364, 6.5], ["Ru", 6.295, 8.014, 6.5], ["Ru", 8.893, 8.664, 6.5], ["Ru", 3.437, 0.527, 36.494], ["Ru", 3.785, 10.275, 36.494], ["Ru", 10.842, 9.625, 36.494], ["Ru", 8.244, 8.976, 36.494], ["Ru", 5.646, 8.326, 36.494], ["Ru", 3.048, 7.676, 36.494], ["Ru", 10.106, 7.026, 36.494], ["Ru", 7.508, 6.376, 36.494], ["Ru", 4.91, 5.726, 36.494], ["Ru", 2.312, 5.076, 36.494], ["Ru", 9.369, 4.426, 36.494], ["Ru", 6.771, 3.776, 36.494], ["Ru", 4.173, 3.126, 36.494], ["Ru", 1.575, 2.476, 36.494], ["Ru", 8.632, 1.827, 36.494], ["Ru", 6.034, 1.177, 36.494], ["Ru", 5.273, 9.839, 38.63], ["Ru", 2.676, 9.189, 38.63], ["Ru", 9.733, 8.539, 38.63], ["Ru", 7.135, 7.889, 38.63], ["Ru", 4.537, 7.239, 38.63], ["Ru", 1.939, 6.589, 38.63], ["Ru", 8.996, 5.939, 38.63], ["Ru", 6.398, 5.289, 38.63], ["Ru", 3.8, 4.639, 38.63], ["Ru", 1.202, 3.989, 38.63], ["Ru", 8.259, 3.339, 38.63], ["Ru", 5.662, 2.69, 38.63], ["Ru", 3.064, 2.04, 38.63], ["Ru", 0.466, 1.39, 38.63], ["Ru", 7.523, 0.74, 38.63], ["Ru", 4.925, 0.09, 38.63], ["Ru", 11.491, 9.331, 14.83], ["Ru", 4.451, 9.977, 14.776], ["Ru", 4.08, 0.207, 14.791], ["Ru", 6.67, 0.802, 14.889], ["Ru", 9.261, 1.366, 15.075], ["Ru", 2.241, 2.045, 15.164], ["Ru", 4.89, 2.768, 15.203], ["Ru", 7.553, 3.433, 15.207], ["Ru", 10.157, 4.121, 15.169], ["Ru", 2.993, 4.841, 15.024], ["Ru", 5.503, 5.486, 15.019], ["Ru", 8.036, 6.125, 15.168], ["Ru", 10.665, 6.771, 15.212], ["Ru", 3.648, 7.424, 15.215], ["Ru", 6.267, 8.129, 15.163], ["Ru", 8.879, 8.747, 14.967], ["Ru", 0.008, 0.012, 12.788], ["Ru", 2.603, 0.687, 12.794], ["Ru", 5.202, 1.333, 12.846], ["Ru", 7.796, 1.969, 12.941], ["Ru", 0.731, 2.598, 12.973], ["Ru", 3.342, 3.249, 12.951], ["Ru", 5.959, 3.896, 12.974], ["Ru", 8.555, 4.548, 13.031], ["Ru", 1.473, 5.197, 12.986], ["Ru", 4.055, 5.858, 12.927], ["Ru", 6.643, 6.499, 12.96], ["Ru", 9.233, 7.131, 12.976], ["Ru", 2.191, 7.761, 12.904], ["Ru", 4.807, 8.41, 12.857], ["Ru", 7.408, 9.065, 12.833], ["Ru", 10.011, 9.738, 12.797], ["Ru", 11.496, 9.295, 10.734], ["Ru", 4.442, 9.953, 10.733], ["Ru", 4.095, 0.214, 10.74], ["Ru", 6.689, 0.882, 10.748], ["Ru", 9.277, 1.541, 10.762], ["Ru", 2.215, 2.195, 10.767], ["Ru", 4.821, 2.839, 10.779], ["Ru", 7.425, 3.478, 10.788], ["Ru", 10.012, 4.119, 10.792], ["Ru", 2.955, 4.764, 10.778], ["Ru", 5.56, 5.408, 10.776], ["Ru", 8.152, 6.052, 10.785], ["Ru", 10.737, 6.697, 10.785], ["Ru", 3.685, 7.349, 10.769], ["Ru", 6.292, 7.996, 10.759], ["Ru", 8.892, 8.641, 10.748], ["Ti", 8.123, 7.952, 17.29], ["Ti", 5.268, 6.986, 17.317], ["Ti", 2.387, 6.077, 17.332], ["Ti", 9.093, 5.141, 17.32], ["Ti", 6.149, 4.215, 17.302], ["Ti", 3.264, 3.308, 17.295], ["Ti", 10.073, 2.356, 17.299], ["Ti", 7.2, 1.416, 17.267], ["Ti", 4.288, 0.49, 17.21], ["Ti", 4.211, 9.851, 17.181], ["Ti", 10.967, 8.898, 17.236], ["N", 6.226, 8.873, 17.268], ["N", 3.354, 7.946, 17.302], ["N", 10.137, 7.014, 17.324], ["N", 7.234, 6.085, 17.327], ["N", 4.268, 5.148, 17.376], ["N", 1.306, 4.213, 17.331], ["N", 8.05, 3.293, 17.336], ["N", 5.173, 2.361, 17.307], ["N", 2.299, 1.424, 17.284], ["N", 9.06, 0.477, 17.274], ["N", 9.11, 9.862, 17.274], ["Ti", 6.208, 8.948, 19.374], ["Ti", 3.329, 7.997, 19.408], ["Ti", 10.092, 7.047, 19.424], ["Ti", 7.184, 6.097, 19.437], ["Ti", 4.266, 5.148, 19.446], ["Ti", 1.348, 4.203, 19.442], ["Ti", 8.094, 3.263, 19.43], ["Ti", 5.202, 2.318, 19.417], ["Ti", 2.321, 1.357, 19.394], ["Ti", 9.076, 0.42, 19.404], ["Ti", 9.107, 9.884, 19.399], ["N", 4.292, 9.881, 19.358], ["N", 11.048, 8.941, 19.366], ["N", 8.147, 7.992, 19.387], ["N", 5.251, 7.043, 19.407], ["N", 2.345, 6.097, 19.417], ["N", 9.095, 5.152, 19.416], ["N", 6.187, 4.208, 19.413], ["N", 3.28, 3.262, 19.407], ["N", 10.038, 2.317, 19.398], ["N", 7.136, 1.37, 19.379], ["N", 4.236, 0.422, 19.358], ["Ti", 4.289, 9.888, 21.521], ["Ti", 11.037, 8.942, 21.514], ["Ti", 8.141, 7.989, 21.527], ["Ti", 5.244, 7.044, 21.537], ["Ti", 2.337, 6.098, 21.543], ["Ti", 9.09, 5.151, 21.542], ["Ti", 6.189, 4.202, 21.547], ["Ti", 3.284, 3.258, 21.544], ["Ti", 10.043, 2.317, 21.534], ["Ti", 7.151, 1.37, 21.526], ["Ti", 4.249, 0.423, 21.519], ["N", 9.072, 0.427, 21.492], ["N", 9.117, 9.882, 21.49], ["N", 6.215, 8.937, 21.481], ["N", 3.313, 7.993, 21.492], ["N", 10.067, 7.044, 21.502], ["N", 7.167, 6.097, 21.513], ["N", 4.263, 5.152, 21.524], ["N", 1.361, 4.207, 21.517], ["N", 8.117, 3.26, 21.508], ["N", 5.216, 2.313, 21.502], ["N", 2.316, 1.37, 21.493], ["Ti", 9.079, 0.428, 23.588], ["Ti", 9.117, 9.884, 23.586], ["Ti", 6.213, 8.937, 23.588], ["Ti", 3.314, 7.991, 23.584], ["Ti", 10.065, 7.044, 23.591], ["Ti", 7.166, 6.101, 23.603], ["Ti", 4.269, 5.148, 23.617], ["Ti", 1.365, 4.196, 23.614], ["Ti", 8.113, 3.262, 23.606], ["Ti", 5.208, 2.321, 23.603], ["Ti", 2.317, 1.372, 23.596], ["N", 7.142, 1.375, 23.631], ["N", 4.242, 0.429, 23.623], ["N", 4.291, 9.88, 23.616], ["N", 11.043, 8.935, 23.606], ["N", 8.139, 7.99, 23.614], ["N", 5.239, 7.044, 23.625], ["N", 2.339, 6.095, 23.636], ["N", 9.092, 5.15, 23.645], ["N", 6.191, 4.206, 23.641], ["N", 3.289, 3.261, 23.637], ["N", 10.043, 2.317, 23.642], ["Ti", 7.152, 1.38, 25.723], ["Ti", 4.266, 0.429, 25.71], ["Ti", 4.31, 9.879, 25.693], ["Ti", 11.047, 8.93, 25.683], ["Ti", 8.127, 7.985, 25.686], ["Ti", 5.214, 7.043, 25.698], ["Ti", 2.318, 6.099, 25.714], ["Ti", 9.095, 5.139, 25.741], ["Ti", 6.2, 4.2, 25.729], ["Ti", 3.283, 3.267, 25.728], ["Ti", 10.033, 2.331, 25.751], ["N", 5.223, 2.322, 25.759], ["N", 2.321, 1.374, 25.739], ["N", 9.079, 0.426, 25.719], ["N", 9.121, 9.879, 25.711], ["N", 6.217, 8.935, 25.714], ["N", 3.309, 7.99, 25.72], ["N", 10.055, 7.043, 25.728], ["N", 7.158, 6.098, 25.736], ["N", 4.257, 5.151, 25.756], ["N", 1.358, 4.203, 25.772], ["N", 8.122, 3.263, 25.772], ["Ti", 5.137, 2.283, 27.896], ["Ti", 2.294, 1.337, 27.84], ["Ti", 9.097, 0.368, 27.812], ["Ti", 9.164, 9.857, 27.797], ["Ti", 6.215, 8.921, 27.81], ["Ti", 3.271, 7.996, 27.831], ["Ti", 10.039, 7.089, 27.836], ["Ti", 7.19, 6.138, 27.832], ["Ti", 4.318, 5.198, 27.86], ["Ti", 1.41, 4.269, 27.921], ["Ti", 8.041, 3.232, 27.948], ["N", 3.282, 3.247, 27.855], ["N", 10.055, 2.256, 27.862], ["N", 7.183, 1.327, 27.826], ["N", 4.312, 0.397, 27.802], ["N", 4.355, 9.866, 27.799], ["N", 11.044, 8.929, 27.753], ["N", 8.082, 7.993, 27.803], ["N", 5.171, 7.074, 27.797], ["N", 2.293, 6.142, 27.824], ["N", 9.073, 5.204, 27.847], ["N", 6.18, 4.257, 27.857], ["Ru", 5.153, 9.899, 29.96], ["Ru", 2.619, 9.26, 30.112], ["Ru", 9.764, 8.617, 30.108], ["Ru", 7.273, 7.897, 29.963], ["Ru", 4.671, 7.207, 29.926], ["Ru", 2.01, 6.542, 29.928], ["Ru", 9.015, 5.82, 29.965], ["Ru", 6.379, 5.139, 30.054], ["Ru", 3.788, 4.574, 30.239], ["Ru", 1.198, 3.98, 30.339], ["Ru", 8.277, 3.353, 30.355], ["Ru", 5.663, 2.705, 30.302], ["Ru", 3.05, 2.12, 30.167], ["Ru", 0.438, 1.505, 29.969], ["Ru", 7.475, 0.8, 29.913], ["Ru", 4.836, 0.147, 29.913], ["Ru", 3.404, 0.506, 32.155], ["Ru", 3.76, 10.273, 32.17], ["Ru", 10.826, 9.634, 32.204], ["Ru", 8.244, 8.973, 32.144], ["Ru", 5.672, 8.323, 32.099], ["Ru", 3.077, 7.671, 32.156], ["Ru", 10.114, 7.024, 32.179], ["Ru", 7.504, 6.372, 32.158], ["Ru", 4.914, 5.743, 32.188], ["Ru", 2.32, 5.107, 32.283], ["Ru", 9.376, 4.461, 32.336], ["Ru", 6.78, 3.786, 32.342], ["Ru", 4.182, 3.114, 32.334], ["Ru", 1.579, 2.441, 32.298], ["Ru", 8.633, 1.786, 32.274], ["Ru", 6.017, 1.137, 32.227], ["Ru", 5.269, 9.827, 34.345], ["Ru", 2.677, 9.182, 34.354], ["Ru", 9.727, 8.539, 34.352], ["Ru", 7.129, 7.893, 34.338], ["Ru", 4.542, 7.253, 34.342], ["Ru", 1.938, 6.613, 34.351], ["Ru", 8.987, 5.97, 34.362], ["Ru", 6.394, 5.316, 34.368], ["Ru", 3.806, 4.656, 34.382], ["Ru", 1.212, 3.989, 34.39], ["Ru", 8.268, 3.329, 34.397], ["Ru", 5.667, 2.671, 34.396], ["Ru", 3.063, 2.017, 34.382], ["Ru", 0.463, 1.372, 34.371], ["Ru", 7.511, 0.725, 34.361], ["Ru", 4.907, 0.073, 34.345]]}, "run_times": ["r²SCAN relaxation of a bulk crystal, in our DFT code, 2 runs (2 atoms): 6 to 8 s each on 8 vCPUs (AMD EPYC).", "r²SCAN relaxation of the bulk crystals on their common plane lattice, in our DFT code (2 atoms): 112 s on 8 vCPUs (AMD EPYC).", "search for the stack's forms with the learned potentials PET-MAD-XS and PET-MAD, 6 runs (282 to 292 atoms): 1,682 to 4,003 s each on 16 vCPUs (AMD EPYC, Intel Xeon).", "r²SCAN relaxation of the stack, in our DFT code, 7 runs (281 to 292 atoms): 72 to 119 s each on one H200.", "r²SCAN single point of a strained bulk crystal, in our DFT code (2 atoms): 59 s on 8 vCPUs (AMD EPYC).", "r²SCAN single point, in our DFT code, 3 runs (80 to 292 atoms): 55 to 198 s each on one H200.", "r²SCAN relaxation of one of the parted halves, in our DFT code, 2 runs (80 to 212 atoms): 15 to 39 s each on one H200.", "PBEsol relaxation of a bulk crystal, in our DFT code (2 atoms): 10 s on 8 vCPUs (AMD EPYC).", "PBEsol single point, in our DFT code, 3 runs (80 to 292 atoms): 32 to 123 s each on one H200.", "RPBE relaxation of a bulk crystal, in our DFT code (2 atoms): 10 s on 8 vCPUs (AMD EPYC).", "RPBE single point, in our DFT code, 3 runs (80 to 292 atoms): 34 to 124 s each on one H200.", "r²SCAN transmission in our DFT code (468 atoms): 325 s on one H200.", "PBEsol transmission in our DFT code (468 atoms): 284 s on one H200.", "LAK transmission in our DFT code (468 atoms): 356 s on one H200."]}